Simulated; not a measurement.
{"property": "capture of carriers at a defect's level", "host": "monoclinic HfO₂", "formula": "HfO2", "space_group": "P2_1/c", "defect": "Ca on a site of Hf next to Lu on a site of Hf", "symbol": "Ca_Hf–Lu_Hf", "level": "(-1/-2)", "series": ["Capture at the levels of Ca_Hf–Lu_Hf in monoclinic HfO₂", "Capture at the (-1/-2) level of Ca_Hf in monoclinic HfO₂, alone and with a neighbouring defect", "Capture at the (-1/-2) level of Lu_Hf in monoclinic HfO₂, alone and with a neighbouring defect"], "method": "Every value is calculated by DFT, and not measured, in our plane-wave PAW DFT code. Each is under its method's name: the screened hybrid HSE06; DD-r²SCAN, which is r²SCAN with a share of 1/ε∞ = 0.22 of unscreened exact exchange; the middle-range hybrid HISS; or plain r²SCAN, whose gap is too narrow. The cell has 144 sites, on r²SCAN's lattice, with one mean-value k-point and smooth cutoffs centred on 510 eV (HSE06 and HISS) and 540 eV (DD-r²SCAN and r²SCAN). Each charge's start came from a search of many sites, shapes and spins in r²SCAN and HSE06, on an earlier build. HSE06 relaxed those starts. To find two states that a downhill path joins, one charge's structure is then given the other charge and relaxed. Each method relaxed both states at those spins, and followed each along the line through the minima, with closed shells kept unpolarised. Lower electronic states were searched for at both minima's structures, and not at the other points. The points take a looser SCF tolerance than the default, which moved a test's energy by under 0.2 meV. Where the carrier leaves its orbital on the defect, the difference of the two curves is extended as a straight line. Levels have Kumagai and Oba's correction (Phys. Rev. B 89, 195205), and count from that method's own band edges. The ions beyond the cell are added, as a second vibration that a point charge displaces, to the relaxation energies, Huang–Rhys factors, light, barriers and cross-sections. Cross-sections follow Alkauskas, Yan and Van de Walle (Phys. Rev. B 90, 075202), on each method's anharmonic curves. All take HSE06's electron–phonon coupling with the bands within 26 meV of the edge, uncorrected for the cell's charge, and a point charge's Sommerfeld factor at HSE06's harmonic mean mass. That analysis is by our own code. There is no spin–orbit coupling, dispersion term, vibrational entropy or narrowing of the gap by vibrations.", "lab_check": {"result": "This kind missed most of the marks that were set before it was compared with measurements. Only its levels passed. The figures are HSE06's, mostly for Si, Ge and GaN, and no gate oxide or silicon nitride was checked.", "levels": "Passed in HSE06 and DD-r²SCAN, and missed in the other two. 55 of 57 were found, and missed by 0.13 eV on average (10% of the gap), and by up to 0.67. DD-r²SCAN's missed by 0.13, HISS's by 0.18 and r²SCAN's by 0.28. Differences within a host missed by 0.14 eV, which is 90% of their mean size, though those over 0.2 eV had the right sign in 93% of pairs. The only three in oxides (Ga₂O₃ and ZnO) were all about 0.4 eV too shallow (34 to 71% of their depth). HSE06's gaps of GaN and AlN are 8% too narrow, and the other hybrids' 5 to 16% too wide. Oxides' gaps may be further off.", "relaxation_energies": "Missed. 20 were too large by 0.17 eV on average (53% of the measured mean), as an offset and not a factor, and the other hybrids' were larger still. In GaN about 0.07 eV of that comes from how the measured ones are defined. Changes within a host were good to 28%, and those over 0.1 eV had the right sign in 96% of pairs. Ten phonon energies were 37% too low, largely as they leave out the ions beyond the cell.", "light": "Missed. All 16 energies were too low, by 0.45 eV on average (17%; DD-r²SCAN's missed by 12% and HISS's by 11%) and by up to 1.3 in ZnO, though changes over 0.2 eV within a host all had the right sign. Ten widths in GaN were within 11% on average, but their order was unreliable.", "cross_sections": "Missed badly. 30 of 44 got a value. The 16 that release under three times their relaxation energy were off by a median factor of 10, and by up to 10⁵. The other 14 were off by a median factor of about 6,000, and by up to 10¹⁰ or more, nearly all too low, as were all 7 at attractive centres.", "barriers": "Missed. The cross-sections' own had a value for only 11, which missed by 0.02 eV on average, or as much as their size. Of the 16 classical barriers on the curves, 8 were under 0.1 eV, and the rest were 0.12 to 2.3 eV. So a high barrier or a small cross-section here doesn't show that the real capture is slow."}, "known_error": "A random sample, of 69 levels of 25 defects, was repeated in HSE06 in a cell about twice as large, at one k-point. In gaps over 2 eV the levels moved by 0.3% of the gap on average, the relaxation energies by 1.5% of their mean and the barriers by 5% of theirs. In narrower gaps those were 1.3%, 7% and 27%, the last mostly in a few cases. Cross-sections typically moved under twofold, but at worst by over 10⁵ (in Ge). By the later, fuller set of those repeats, about one in nine distances between the minima, and one in seven Huang–Rhys factors, moved by 10% or more. Searching 26 crossings in all coordinates changed their barriers by about 20% of their mean, and lowered 5 by over 0.1 eV. In a small cell, VASP's HSE06 repeated 172 sums of the two relaxation energies to 0.3% of their mean in the wider gaps, and to 0.5% in the narrower. In one more it ended in another electronic state, and was 55% higher. A barrier that rests on an extended curve is rough. Searching 61 defects again, with three times the random moves, found a lower state at 7 of their 183 stable charges (4%).", "definitions": "Q is the mass-weighted distance along the straight line from the higher charge's minimum (x = 0) to the lower's (x = 1). A charge's relaxation energy is its energy at the other's structure above its own minimum. Its phonon energy is from the cell's curvature along Q about that minimum, and its Huang–Rhys factor counts the phonons in its relaxation. A barrier on the curves is the least classical energy at which the two states meet, with the carrier at its band's edge. Tunnelling or a crossing off the line can make a real activation energy far lower, and a repulsive centre's field adds to it. Marcus's is (released − λ)²/4λ, for the mean relaxation energy λ, where the two are within twofold. A capture is inverted if it releases more than the final charge's relaxation energy. Light's energies are vertical ones, between the level and that band's edge. They're given where they lie in the gap and both charges keep the carrier on the defect, and don't show that it glows. A width is at half height, for a Gaussian. It takes one vibration along the line for all those in the cell, and so is narrower than they would give wherever soft and stiff ones both take part. A cross-section is for direct capture by many phonons alone, into one final structure, and is the coefficient over √(3kT/m), with the density-of-states mass. It leaves out capture through excited or hydrogen-like states, other vibrations, Auger capture and light, so a real one can be far larger. The carrier is taken to be in its band, though many oxides trap holes by themselves. A host's atom between the sites, with an empty site beside it, has sometimes just swung aside by about 1 Å, with its bonds whole. A small v is a vacancy.", "notes_with_values_in_HSE06_unless_they_name_another_method": ["In this host HSE06 traps a hole with no defect, about 0.11 eV from its band's edge. So a defect binds one only by as much as its level is deeper than that.", "Some of these results are doubtful; see the notes after them."], "band_gap_eV": {"HSE06": 5.72, "DD-r²SCAN": 6.58, "HISS": 6.58, "r²SCAN": 4.59}, "level_above_valence_band_eV": {"HSE06": 2.06, "DD-r²SCAN": 2.24, "HISS": 2.5, "r²SCAN": 1.03}, "distance_between_the_minima_u½Å": {"HSE06": 8.01, "DD-r²SCAN": 8.0, "HISS": 7.99, "r²SCAN": 7.78}, "longest_move_of_an_atom_Å": {"HSE06": 1.55, "DD-r²SCAN": 1.55, "HISS": 1.56, "r²SCAN": 1.44}, "part_of_each_relaxation_energy_from_ions_beyond_the_cell_eV": 0.28, "states": [{"charge": -1, "net_spin_μB": 0, "structure_in_HSE06": "One O lies between the sites, with 1 O at 1.45 Å, 1 Ca at 2.29 Å, 1 Hf at 2.31 Å and 1 Lu at 2.39 Å. One Ca lies on a 7-fold site of Hf, with 7 O at 2.20 to 2.38 Å. One Lu lies on a 7-fold site of Hf, with 7 O at 2.14 to 2.39 Å. A 3-fold site of O is empty, 1.53 Å from the O, 2.16 Å from the Ca and 2.07 Å from the Lu.", "relaxation_is_a_rough_one_from_an_extended_curve_in": "DD-r²SCAN, HISS and r²SCAN", "relaxation_energy_eV": {"DD-r²SCAN": 3.08, "HISS": 3.85, "r²SCAN": 1.85}, "phonon_energy_meV": {"DD-r²SCAN": 58, "HISS": 61, "r²SCAN": 57}, "Huang_Rhys_factor": {"DD-r²SCAN": 52.0, "HISS": 62.0, "r²SCAN": 31.0}}, {"charge": -2, "net_spin_μB": 1, "structure_in_HSE06": "One Ca lies on a 7-fold site of Hf, with 7 O at 2.20 to 2.43 Å. One Lu lies on a 7-fold site of Hf, with 7 O at 2.14 to 2.28 Å. Those two atoms are 4.15 Å apart.", "relaxation_is_a_rough_one_from_an_extended_curve_in": "r²SCAN", "relaxation_energy_eV": {"HSE06": 4.04, "DD-r²SCAN": 4.36, "HISS": 4.44, "r²SCAN": 4.19}, "phonon_energy_meV": {"DD-r²SCAN": 41, "HISS": 41, "r²SCAN": 42}, "Huang_Rhys_factor": {"DD-r²SCAN": 100.0, "HISS": 100.0, "r²SCAN": 95.0}}], "electron_capture": {"reaction": "Ca_Hf–Lu_Hf(-1) + e⁻ → Ca_Hf–Lu_Hf(-2)", "centre": "repulsive", "energy_released_eV": {"HSE06": 3.66, "DD-r²SCAN": 4.34, "HISS": 4.07, "r²SCAN": 3.55}, "barrier_rests_on_an_extended_curve_in": "r²SCAN", "barrier_on_the_curves_eV": {"DD-r²SCAN": "not found, as too few points count", "HISS": "not found, as too few points count", "r²SCAN": 0.05}, "Marcus's_barrier_eV": {"DD-r²SCAN": 0.03, "HISS": 0.0}}, "hole_capture": {"reaction": "Ca_Hf–Lu_Hf(-2) + h⁺ → Ca_Hf–Lu_Hf(-1)", "centre": "attractive", "energy_released_eV": {"HSE06": 2.06, "DD-r²SCAN": 2.24, "HISS": 2.5, "r²SCAN": 1.03}, "barrier_rests_on_an_extended_curve_in": "DD-r²SCAN and r²SCAN", "barrier_on_the_curves_eV": {"r²SCAN": "0.5 to 0.9, by where the extension begins"}, "Marcus's_barrier_eV": {"DD-r²SCAN": 0.15, "HISS": 0.16}}, "agreement_between_methods": {"the_level_lies": {"in the gap's lower half": "HSE06, DD-r²SCAN, HISS and r²SCAN"}, "the_electron's_capture_is": {"not inverted": "DD-r²SCAN, HISS and r²SCAN"}, "the_hole's_capture_is": {"not inverted": "DD-r²SCAN, HISS and r²SCAN"}, "range_of_λ_among_the_hybrids_as_percent_of_its_mean": 11}, "atoms_in_HSE06": {"orbital_that_takes_the_carrier": "By Löwdin's projections at x = 0.3 and one k-point, which can make like atoms differ, it has 47% on O1 (mostly p) and 36% on O2 (mostly p), and 1% on the half of the atoms that is furthest from the defect.", "bonds_and_near_distances_that_change_most_Å_from_-1_to_-2": ["Hf2–O1 3.636 → 2.150", "O2–O1 1.449 → 2.931", "Hf1–O1 2.309 → 3.751", "O1–Lu1 2.386 → 2.161", "Hf3–O2 2.153 → 2.004", "Hf3–O13 2.112 → 2.258"], "columns": "atom | place at x = 0, in Å from the defect's middle | move to x = 1, in Å | moments at x = 0 and 1, in μB | Bader charges likewise", "nearest_atoms": ["Ca1 | -1.29 -1.57 0.04 | -0.03 0.03 0.05 | 0.00 0.01 | 1.58 1.58", "Lu1 | 1.66 1.14 -0.26 | 0.11 0.06 -0.11 | 0.00 0.02 | 2.23 2.22", "O1 | -0.29 0.33 0.85 | 0.18 -0.16 -1.53 | 0.00 0.80 | -0.73 -0.83", "O2 | -0.33 -0.64 1.93 | -0.14 -0.09 0.16 | 0.00 0.01 | -0.78 -1.35", "O3 | 0.48 2.82 0.35 | -0.04 -0.12 0.03 | 0.00 0.04 | -1.35 -1.35", "O4 | 2.41 -0.38 1.13 | -0.04 0.04 -0.01 | 0.00 0.00 | -1.40 -1.41", "O5 | 0.69 -2.48 0.36 | -0.05 -0.01 0.00 | 0.00 0.01 | -1.37 -1.35", "O6 | -2.00 -3.01 -1.46 | 0.00 0.00 0.01 | 0.00 0.00 | -1.40 -1.40", "O7 | 0.81 1.74 -2.22 | 0.08 0.11 -0.14 | 0.00 0.01 | -1.38 -1.37", "O8 | 2.81 2.24 1.33 | 0.03 0.03 -0.01 | 0.00 0.00 | -1.41 -1.42", "O9 | 3.24 2.30 -1.36 | 0.08 0.05 -0.05 | 0.00 0.00 | -1.42 -1.42", "O10 | -2.44 -3.06 1.31 | -0.02 -0.03 0.01 | 0.00 0.00 | -1.40 -1.40", "Hf1 | -1.70 0.81 2.62 | 0.01 -0.10 0.06 | 0.00 0.00 | 2.77 2.75", "O11 | 2.75 -0.44 -1.56 | 0.03 0.00 -0.03 | 0.00 0.01 | -1.41 -1.41", "Hf2 | -0.91 0.82 -2.70 | 0.06 -0.04 0.09 | 0.00 0.01 | 2.71 2.75", "O12 | 0.31 -0.78 -3.16 | 0.03 0.00 -0.02 | 0.00 0.05 | -1.39 -1.35", "Hf3 | 1.37 -1.93 2.23 | -0.17 0.09 0.00 | 0.00 0.00 | 2.75 2.76", "O13 | 2.92 -3.02 1.30 | -0.03 0.02 -0.01 | 0.00 0.00 | -1.40 -1.41"]}, "host_crystal": {"primitive_cell_Å": ["5.1136 0.0000 -0.0068", "0.0000 5.1816 0.0000", "-0.8647 0.0000 5.2237"], "supercell_matrix": [[-1, 2, -1], [1, 2, 1], [2, -1, -1]], "nearest_image_Å": 12.4, "means_over_directions_in_r²SCAN": {"optical_permittivity": 4.55, "static_permittivity": 17.6, "mean_longitudinal_optical_phonon_meV": 83}, "masses_of_one_band_and_valley_in_HSE06": {"electron": {"density_of_states": 1.6, "harmonic_mean": 1.3}, "hole": {"density_of_states": 3.1, "harmonic_mean": 2.7}}}, "notes_on_the_results": {"notes_with_values_in_HSE06_unless_they_name_another_method": ["This Ca_Hf–Lu_Hf(-2) lies 0.02 eV above the lowest that was found at that charge. The level between the two charges' lowest states is at 2.04 eV from the valence band's edge.", "Ca_Hf–Lu_Hf(-2) is never the lowest charge (a negative U), by at least 0.40 eV: -1 and -3 are equal at 1.65 eV from the valence band's edge.", "In the search for starts this pair at -2 lay above its separated parts at every Fermi level, so there it isn't bound, and would last only while they can't move.", "In HSE06 the two states didn't keep one localised orbital and their own minima along the line, so there are no curves.", "In DD-r²SCAN and HISS the carrier changes its orbital on the defect between the minima. The curves keep to one orbital, so barriers beyond that change are less sure.", "In DD-r²SCAN, HISS and r²SCAN a curve has a hump between the minima, so the straight line is a poor path, and its barriers, phonon energies and cross-sections may be far off."]}, "run_times": ["HSE06 relaxation and search for lower electronic states in our DFT code, 3 runs (144 atoms): 34 to 66 s each on one H100.", "HSE06 in our DFT code: both charges' relaxations, the points of both curves, and the searches for lower electronic states (144 atoms): 404 s on one H100.", "HSE06 relaxation of the perfect supercell, and band edges in the primitive cell, in our DFT code (144 atoms): 19 s on one H200.", "HSE06 electron–phonon couplings with the band edges in our DFT code (144 atoms): 66 s on one H100.", "DD-r²SCAN in our DFT code: both charges' relaxations, the points of both curves, and the searches for lower electronic states (144 atoms): 490 s on one H100.", "DD-r²SCAN relaxation of the perfect supercell, and band edges in the primitive cell, in our DFT code (144 atoms): 17 s on one H200.", "HISS in our DFT code: both charges' relaxations, the points of both curves, and the searches for lower electronic states (144 atoms): 590 s on one H100.", "HISS relaxation of the perfect supercell, and band edges in the primitive cell, in our DFT code (144 atoms): 49 s on one H200.", "r²SCAN in our DFT code: both charges' relaxations, the points of both curves, and the searches for lower electronic states (144 atoms): 2,256 s on 32 vCPUs (Intel Xeon Platinum 8488C).", "r²SCAN relaxation of the perfect supercell, and band edges in the primitive cell, in our DFT code (144 atoms): 20 s on 32 vCPUs (AMD EPYC)."]}